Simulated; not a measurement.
{"formula": "RbHfF5", "space_group": "Cmce", "property": "point defect", "of": {"defect": "Cl on F's site", "site": ["F", "16g", 0.1443, 0.2142, 0.2895]}, "method": {"name": "r²SCAN supercell at one k-point, searched from several starting structures in PBEsol, corrected for its size, and set against HSE06's band edges", "program": "VASP 6.6.1, with our DFT code for the band edges and the permittivity, and pydefect 0.10.1 for the correction"}, "notes": ["The band edges are HSE06's, by our DFT code, 9.1 eV apart. Aligned by the mean electrostatic potential, HSE06's valence-band top lies 1.06 eV below r²SCAN's, and its conduction-band bottom 0.60 eV above r²SCAN's, whose gap is 7.46 eV with the supercell's settings. These values leave out spin–orbit coupling, which narrows the ground state's gap by 0.03 eV. Unless it is said below, a deep level stays put while those edges move, so its depth changes by that edge's shift.", "An electron that might trap itself beside it wasn't sought. Only the nearest neighbours are listed, so longer bonds may be left out.", "The remaining notes are on the crystal's structure and ground state.", "The gap of a halide in r²SCAN is typically 25 to 35% too narrow, by our tests."], "caution": "Some of these results are doubtful; see the notes after them.", "structure": {"cell": {"a": 13.326, "b": 7.921, "c": 7.917}, "sites": [["Rb", "8d", 0.2033, 0, 0], ["Hf", "8f", 0, 0.1621, 0.3385], ["F", "8d", 0.4121, 0, 0], ["F", "8f", 0, 0.063, 0.7907], ["F", "8f", 0, 0.2096, 0.0643], ["F", "16g", 0.1443, 0.2142, 0.2895]], "relaxed_in": "r²SCAN", "starting_structure": "a measured one from the Crystallography Open Database"}, "values": {"stable_charges": null, "transition_levels": null, "formation_energy_with_fermi_level_at_valence_band_top_eV": null, "formation_energy_with_fermi_level_in_mid_gap_eV": null}, "ground_state": {"method": "r²SCAN", "program": "our DFT code", "energy_above_hull_meV_per_atom": 0, "magnetic_order": "none"}, "notes_on_the_results": {"notes": ["Charges from +2 to −2 were calculated, in a supercell of 84 atoms whose images lie 11.1 Å apart. There, at one mean-value k-point, away from Γ, VASP relaxed 18 defect structures with PBEsol, and then, with r²SCAN, the best at each charge that the defect held. A relaxation stops, often at its first step in the second functional, once it is predicted to gain under 4 meV more in the first or 8 meV in the second, and that gain is counted. One that runs out of steps may have up to 50 meV left. The size correction (after Kumagai and Oba) uses a static permittivity of 6.3 to 9.2 by axis. Of three sites it is on the one that is lowest at a charge of 0, by 0.51 and 1.14 eV in PBEsol. Its other charges were started only there, and on another site its levels may differ. Of the five sites that F has, only three were calculated.", "The defect's levels aren't settled, since at a charge of 0 a run didn't finish or didn't settle.", "The study goes on without counting those runs of the defect, so none of the numbers below is settled. As the Fermi level rises through the gap, the defect's charge goes from +2 to 0, then −1. (+2/0) lies 2.21 eV above the valence-band top and 6.90 eV below the conduction-band bottom. It takes more than one electron at once (negative U), and there the charge +1 lies 0.25 eV higher. (0/−1) lies 8.68 eV above the valence-band top and 0.43 eV below the conduction-band bottom. But one of the defect's orbitals is on the border between those that move with their band edge and those that don't, which leaves its acceptor level (between 8.68 and 9.11 eV above the valence-band top) unsettled.", "At a charge of 0, it has 1 Hf at 2.47 Å, 4 F at 2.76 to 2.91 Å and 4 Rb at 3.10 to 3.40 Å, where F had 1 Hf at 2.00 Å, 4 F at 2.49 to 2.89 Å and 3 Rb at 2.92 to 3.13 Å, and lies 0.4 Å off the site. At a charge of −1, with one unpaired electron and 50% of the atoms' spin on one Hf, it has 1 Hf at 2.52 Å, 4 F at 2.73 to 2.95 Å and 4 Rb at 3.08 to 3.34 Å, where F had 1 Hf at 2.00 Å, 4 F at 2.49 to 2.89 Å and 3 Rb at 2.92 to 3.13 Å, and lies 0.5 Å off the site. At a charge of +2, it has 2 F at 1.77 to 1.93 Å, where F had 1 Hf at 2.00 Å (of which 1 Hf is now 3.67 Å away), and lies 1.6 Å off the site, and one F atom has moved 1.7 Å towards the defect's site.", "Formation energy, not settled: 0.39 eV with the Fermi level in mid-gap (−4.03 eV at the valence-band top and −0.04 eV at the conduction-band bottom), under the conditions of growth that favour the defect most, with chemical potentials, counted from the elements at 0 K, of −1.20 eV for Cl and −3.36 eV for F, in equilibrium with solid HfF₄ (structure by analogy) and solid Rb₂HfCl₆ (structure by analogy). Where the energy is below zero, the defect would form until it had moved the Fermi level.", "At a charge of +2 the defect can capture an electron from the conduction-band bottom, which frees 6.65 eV. Its luminescence isn't settled, since its levels aren't, so these numbers are only for information. The atoms then rearrange, by 13.4 amu^½ Å in mass-weighted distance, and give 4.00 eV to phonons, so the emission peaks at 2.65 eV. Of that relaxation, 0.50 eV is the correction for the cell's size, mostly for the ions' polarisation beyond it. The motion and its forces are only those within the cell. An atom moves by 1.5 Å or more, so that distance is too long if a like site lies nearer. By the forces that set off that motion, the phonons' mean energy is 58 meV, and so the Huang–Rhys factor is 69. That makes the band 1.13 eV wide at half its height in the cold, and 1.26 eV at 300 K. The two states' parabolas cross 0.44 eV up, which is the classical barrier to capture without light. Any error in HSE06's gap passes into these energies. This capture is at the level (+2/+1), 2.46 eV above the valence-band top and 6.65 eV below the conduction-band bottom. That isn't among the levels above, since the state at a charge of +1 misses being stable by 0.25 eV where it comes nearest. In that state, with one unpaired electron and 69% of the atoms' spin on one Cl, it has 3 F at 2.36 to 2.85 Å and 1 Hf at 2.83 Å, where F had 1 Hf at 2.00 Å and 2 F at 2.62 Å, and lies 0.8 Å off the site.", "At a charge of 0 at least one starting structure didn't settle, or rearranged the whole cell, and is left out.", "The remaining notes are on the crystal's structure and ground state.", "The crystal's relaxation began in space group P2_1/c with 28 atoms in the primitive cell, and ended within 0.03 Å of the higher symmetry of space group Cmce."], "on_the_method": {"known_error": "This sort of defect wasn't checked systematically, but donors' levels deeper than 0.1 eV were 0.4 eV from measured ones on average, and anion vacancies' 0.6 eV; formation energies were 0.5 eV off for Schottky and Frenkel pairs, nearly all in halides, and a like calculation of neutral oxygen vacancies was 0.8 eV off."}}, "run_times": {"this_property": ["Our DFT code, r²SCAN single point (28 atoms, 3×3×3 k-mesh): 22 s on 4 vCPUs (Intel Xeon).", "Our DFT code, r²SCAN single point (28 atoms, 90 k-points): 8 s on 16 vCPUs (AMD EPYC).", "Our DFT code, HSE06 single point with band energies (28 atoms, 20 k-points, bands at 3 k-points): 3.7 min on 16 vCPUs (AMD EPYC).", "Our DFT code, r²SCAN single point with band energies (28 atoms, 48 k-points, bands at 4 k-points): 14 s on 16 vCPUs (Intel Xeon).", "Our DFT code, r²SCAN DFPT Γ-point phonons, permittivity and Born charges with their ground state (28 atoms, 3×3×3 k-mesh, further k-points of its own for the field's response): 77 s on 16 vCPUs (AMD EPYC).", "pydefect, finite-size charge corrections, 17 runs: 2 to 4 s each on 4 vCPUs, summing to 47 s.", "Its runs, timed or not, include those on the perfect crystal, and any on an element, but not those behind its hull of competing phases."]}}